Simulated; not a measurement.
{"formula": "ZnF2", "space_group": "Pbcn", "property": "dielectric response", "method": {"name": "r²SCAN perturbation theory, at 0 K", "program": "dft", "known_error": "In our tests against measurements, in r²SCAN, electronic permittivities of main-group and closed-shell compounds were typically 4% too high (65 crystals), and static ones under 20 were 4% off (85, mostly measured at room temperature)."}, "notes": ["The indices and the reflectance, at normal incidence, hold well below the gap and above the vibrations, and the polarisability is by Clausius and Mossotti's relation. A single permittivity is a mean over directions, and the single index and the reflectance follow from the mean electronic permittivity. The principal indices are listed lowest first, and the birefringence is their spread.", "Tensors have x along a and y in the plane of a and b, and a Born tensor is that of the atom at its site's listed position, with a row for each direction of the field.", "The listed frequencies are harmonic, at Γ and transverse, with each degenerate set given once. Stability away from Γ wasn't calculated.", "The remaining notes are on the crystal's structure and ground state.", "The gap of a halide in r²SCAN is typically 25 to 35% too narrow, by our tests."], "values": {"static_permittivity": 7.97, "electronic_permittivity": 2.44, "ionic_permittivity": 5.53, "refractive_index": 1.56, "principal_refractive_indices": [1.555, 1.561, 1.573], "birefringence": 0.018, "reflectance_below_the_gap": 0.048, "electronic_polarisability_Å3_per_formula_unit": 2.63, "static_permittivity_tensor": [[8.31, 0, 0], [0, 7.66, 0], [0, 0, 7.94]], "electronic_permittivity_tensor": [[2.42, 0, 0], [0, 2.44, 0], [0, 0, 2.47]], "born_charges_e": [{"site": "Zn", "mean": 2.3, "tensor": [[2.25, 0, -0.08], [0, 2.29, 0], [-0.04, 0, 2.35]]}, {"site": "F", "mean": -1.15, "tensor": [[-1.13, -0.31, -0.24], [-0.33, -1.14, 0.01], [-0.22, 0.04, -1.18]]}], "infrared_active_frequencies_cm-1": [120, 150, 167, 192, 228, 266, 324, 334, 341, 388, 441], "permittivity_that_each_adds": [0.61, 1.13, 0.26, 1.15, 0.56, 0.0, 0.2, 0.57, 0.65, 0.38, 0.03], "other_optical_frequencies_cm-1": [115, 121, 133, 141, 167, 191, 194, 206, 208, 215, 239, 271, 279, 288, 307, 316, 337, 416, 423, 424, 458, 512], "highest_polar_longitudinal_frequency_cm-1": 507}, "measured": ["Measured on ZnF2 (P42/mnm): highest zone-centre phonon 522 cm⁻¹ (polarized Raman scattering at room temperature).", "Measured on ZnF2 (rutile, P42/mnm): highest zone-centre phonon 522 cm⁻¹ (single crystal, B2g, Raman).", "Measured on ZnF2 (rutile, P42/mnm): refractive index 1.497 (single crystal)."], "structure": {"cell": {"a": 4.675, "b": 5.659, "c": 5.138}, "sites": [["Zn", "4c", 0, 0.162, 0.25], ["F", "8d", 0.2315, 0.1121, 0.5804]], "relaxed_in": "r²SCAN", "starting_structure": "a calculated one from the Materials Project"}, "ground_state": {"method": "r²SCAN", "program": "dft", "energy_above_hull_meV_per_atom": 0, "magnetic_order": "none"}, "notes_on_the_results": {"notes": ["Of the 5.53 that the ions add to the mean permittivity, 1.15 comes from the vibration at 192 cm⁻¹ (kinetic energy 78% F and 22% Zn), 1.13 from that at 150 cm⁻¹ (72% F and 28% Zn) and 0.65 from that at 341 cm⁻¹ (80% F and 20% Zn). The lowest vibration that adds 0.1 or more is at 120 cm⁻¹ (85% F and 15% Zn), and adds 0.61. The polar vibrations' mean frequency, weighted by what each adds and taken over inverse squares, is 187 cm⁻¹.", "The lowest optical vibration's kinetic energy is 83% Zn and 17% F, and the highest one's 98% F.", "The structure's symmetry forbids piezoelectricity."]}, "run_times": {"this_property": ["r²SCAN DFPT Γ-point phonons, permittivity and Born charges with their ground state (12 atoms, 72 k-points, further k-points of its own for the field's response): 21 s on 16 vCPUs (AMD EPYC)."]}}